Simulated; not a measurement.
{"material": "Pt₃Sn(111) on LiTaO₃(10−10) (lithium niobate structure)", "family": "metal films on oxides and halides", "design": {"metal": "Pt3Sn(111)", "substrate": "LiTaO3(10-10)"}, "interface": "Pt₃Sn(111) on LiTaO₃(10−10) (lithium niobate structure)", "metal_structure": "L1₂", "model": "A clean film on a clean face, at 0 K. It is strained to a common cell with at least six of its atoms to a layer, and never to a smaller one or a multiple of that, even where the two lattices match, so it usually meets the face at many different sites. The work of adhesion is the work to part them, or twice the metal's surface energy if that is less. The contact angle follows from it by the Young–Dupré equation.", "method": "r²SCAN+rVV10 with PAW at 450 eV, in the DFT code. The learned potential PET-MAD searched for the face's reconstruction and the film's placing, and DFT relaxed the lowest that it found, with the ceramic's lower half held and the film's outer layers rigid. There is no dipole correction. Each material's crystal and surface energy, and an insulator's band edges, were calculated once beforehand, and aren't among this design's timed runs.", "check_against_measurements": {"summary": "The work of adhesion was compared with published wetting, mostly read at second hand (Harding 1970, Ogino 1973, Li 1992, Gladkikh 2015, and others). Nearly all is of liquid drops, whose works were divided by 0.78, the median ratio of the liquids' measured tensions to the calculated surface energies. On 46 pairs, changes were 0.73 J/m² off, against 0.84 for predicting none, but changes of substrate alone were no better than predicting none, and Fe, Co and Ni on silica came out about 1 J/m² too low. So the least change is supported only for a change of metal. A single contact angle, fitted to all pairs, does better, at 0.60. Pairs that reacted in the laboratory were left out, though some are allowed here, such as Ti on MgO. The angle was not scored, and the height and the barrier are unchecked. Three pairs that were found later, on Y₂O₃ and BaTiO₃, were missed by 0.4 to 0.6 J/m², and leave those figures nearly as they are. Only 16 of the listed crystals were compared, so the rest are unchecked, as are films of Sb, Bi and compounds.", "properties": {"work of adhesion": {"bar": "missed, with an error in a change of 0.73 J/m² where at most 0.45 was allowed, and 73% of signs right where 80% were needed", "least_change_taken_as_resolved": "0.8 J/m²"}}, "failed": {"a work of adhesion's change between two substrates": "an error in a change of 0.68 J/m², against a bar of 0.45 and 0.60 for predicting no change"}}, "warnings": ["There is no Hubbard U, and no spin unless the metal is a magnet, so electrons that pass to the oxide's cations are poorly described.", "The film is perfectly ordered, and none of its elements is let gather at a face. Its contact angle is only formal."], "work_of_adhesion_J_per_m2": 1.01, "work_to_part_J_per_m2": 1.01, "work_to_part_before_sides_relax_J_per_m2": 1.9, "work_to_part_by_PET_MAD_J_per_m2": 0.46, "given_back_as_sides_relax_J_per_m2": {"film": 0.14, "ceramic": 0.75}, "contact_angle_degrees": 114, "metal_surface_energy_J_per_m2": 1.71, "ceramic_surface_energy_mean_of_both_faces_J_per_m2": 1.66, "first_layer_above_highest_ceramic_atom_angstrom": 2.04, "first_layer_to_nearest_ceramic_atom": {"Pt–O": {"least_angstrom": 2.1, "mean_angstrom": 2.91, "film_atoms": 15, "film_atoms_near_the_least": 3, "near_means_within_angstrom": 0.35}, "Pt–Li": {"least_angstrom": 2.62, "mean_angstrom": 3.38, "film_atoms": 15, "film_atoms_near_the_least": 6, "near_means_within_angstrom": 0.35}, "Pt–Ta": {"least_angstrom": 2.63, "mean_angstrom": 3.42, "film_atoms": 15, "film_atoms_near_the_least": 4, "near_means_within_angstrom": 0.35}, "Sn–O": {"least_angstrom": 2.07, "mean_angstrom": 2.45, "film_atoms": 5, "film_atoms_near_the_least": 3, "near_means_within_angstrom": 0.35}, "Sn–Li": {"least_angstrom": 3.0, "mean_angstrom": 3.58, "film_atoms": 5, "film_atoms_near_the_least": 1, "near_means_within_angstrom": 0.35}, "Sn–Ta": {"least_angstrom": 3.44, "mean_angstrom": 3.58, "film_atoms": 5, "film_atoms_near_the_least": 5, "near_means_within_angstrom": 0.35}}, "in_the_top_angstrom_of_a_cell_of_the_bare_face": "4 O and 2 Li", "area_angstrom2": 140.8, "film_principal_strains": [0.0417, -0.0291], "angle_as_laid_between_film_shortest_in_plane_bond_and_face_shortest_repeat_degrees": 28.3, "k_mesh": [3, 2, 1], "electron_barrier_with_HSE06_edges_eV": 2.02, "ceramic_HSE06_gap_on_its_mesh_eV": 5.48, "barrier_range_over_the_middle_atoms_eV": 1.43, "barrier_definition": "The bulk's HSE06 conduction edge, lined up on the electrostatic potential at the slab's middle atoms, less the slab's r²SCAN+rVV10 Fermi level. The range is the span of those atoms' line-ups. That span is between single sites of a thin, relaxed slab, and isn't the mean's error. In 173 test designs the innermost atoms alone moved the mean by at most about 0.25 eV.", "bulk_HSE06_and_r2SCAN_edges_seconds_on_16_CPUs": 25, "crystals": ["LiTaO₃ is indexed in R3c, with a = 5.116 Å, c = 13.763 Å, as DFT relaxed it. It started from the Crystallography Open Database's entry 2101846, which PET-MAD relaxed first.", "Pt₃Sn is indexed in Pm-3m, with a = 4.010 Å, as DFT relaxed it. It started from the Crystallography Open Database's entry 1523555, which PET-MAD relaxed first."], "structure_relaxed_by_PET_MAD": {"cell_angstrom": [[3.565, -9.59, 0.0], [14.683, 0.0, 0.0], [0.0, 0.0, 28.855]], "elements": ["O", "O", "O", "O", "O", "O", "O", "O", "Li", "Li", "Li", "Li", "Ta", "Ta", "Ta", "Ta", "O", "O", "O", "O", "O", "O", "O", "O", "O", "O", "O", "O", "Li", "Li", "Li", "Li", "Ta", "Ta", "Ta", "Ta", "O", "O", "O", "O", "O", "O", "O", "O", "O", "O", "O", "O", "Li", "Li", "Li", "Li", "Ta", "Ta", "Ta", "Ta", "O", "O", "O", "O", "O", "O", "O", "O", "O", "O", "O", "O", "Li", "Li", "Li", "Li", "Ta", "Ta", "Ta", "Ta", "O", "O", "O", "O", "O", "O", "O", "O", "O", "O", "O", "O", "Li", "Li", "Li", "Li", "Ta", "Ta", "Ta", "Ta", "O", "O", "O", "O", "O", "O", "O", "O", "O", "O", "O", "O", "Li", "Li", "Li", "Li", "Ta", "Ta", "Ta", "Ta", "O", "O", "O", "O", "Pt", "Pt", "Pt", "Pt", "Pt", "Pt", "Pt", "Pt", "Pt", "Pt", "Pt", "Pt", "Pt", "Pt", "Pt", "Sn", "Sn", "Sn", "Sn", "Sn", "Pt", "Pt", "Pt", "Pt", "Pt", "Pt", "Pt", "Pt", "Pt", "Pt", "Pt", "Pt", "Pt", "Pt", "Pt", "Sn", "Sn", "Sn", "Sn", "Sn", "Pt", "Pt", "Pt", "Pt", "Pt", "Pt", "Pt", "Pt", "Pt", "Pt", "Pt", "Pt", "Pt", "Pt", "Pt", "Sn", "Sn", "Sn", "Sn", "Sn", "Pt", "Pt", "Pt", "Pt", "Pt", "Pt", "Pt", "Pt", "Pt", "Pt", "Pt", "Pt", "Pt", "Pt", "Pt", "Sn", "Sn", "Sn", "Sn", "Sn"], "positions_angstrom": [[2.178, -5.12, 5.5], [0.395, -0.324, 5.5], [10.102, -6.69, 5.5], [8.32, -1.895, 5.5], [11.393, -3.023, 6.428], [13.176, -7.818, 6.428], [5.548, -7.052, 6.429], [3.766, -2.257, 6.429], [11.928, -6.438, 6.149], [10.146, -1.643, 6.149], [5.506, -8.912, 6.149], [3.724, -4.116, 6.149], [9.339, -7.655, 6.781], [7.557, -2.86, 6.781], [15.652, -4.887, 6.781], [13.87, -0.092, 6.781], [7.039, -4.629, 6.499], [8.821, -9.424, 6.499], [14.104, -3.885, 6.499], [15.887, -8.68, 6.499], [8.057, -6.739, 7.792], [6.275, -1.944, 7.792], [13.497, -1.622, 7.793], [15.279, -6.417, 7.793], [3.728, -8.656, 8.012], [1.946, -3.861, 8.012], [8.966, -2.998, 8.012], [10.749, -7.793, 8.012], [15.285, -2.434, 8.211], [17.068, -7.229, 8.211], [8.882, -4.957, 8.21], [7.1, -0.162, 8.21], [12.504, -3.474, 7.727], [14.286, -8.269, 7.727], [6.096, -5.986, 7.727], [4.314, -1.19, 7.727], [12.175, -5.362, 7.999], [10.392, -0.567, 7.999], [4.614, -4.77, 8.0], [6.396, -9.566, 8.0], [11.455, -2.828, 9.244], [13.237, -7.624, 9.244], [5.724, -7.16, 9.244], [3.942, -2.364, 9.244], [7.327, -4.769, 9.415], [9.11, -9.564, 9.415], [14.231, -3.591, 9.415], [16.013, -8.386, 9.415], [7.83, -8.005, 9.463], [6.048, -3.21, 9.463], [14.281, -5.607, 9.463], [12.498, -0.812, 9.463], [5.035, -9.044, 9.463], [3.253, -4.249, 9.463], [11.486, -6.646, 9.463], [9.703, -1.851, 9.463], [2.936, -6.122, 9.662], [1.154, -1.327, 9.662], [10.022, -5.434, 9.662], [8.24, -0.639, 9.662], [3.752, -8.433, 10.802], [1.973, -3.647, 10.796], [9.144, -3.125, 10.789], [10.93, -7.944, 10.782], [12.506, -5.61, 10.775], [10.723, -0.77, 10.788], [4.688, -4.37, 10.838], [6.463, -9.155, 10.799], [11.305, -4.047, 10.721], [13.012, -8.802, 10.762], [4.915, -6.365, 10.791], [3.201, -1.494, 10.788], [8.418, -5.06, 10.889], [6.63, -0.244, 10.895], [14.87, -2.679, 10.885], [16.648, -7.469, 10.874], [8.036, -6.92, 11.068], [6.272, -2.135, 11.098], [13.384, -1.458, 11.129], [15.165, -6.259, 11.071], [7.199, -4.45, 12.27], [8.957, -9.24, 12.243], [14.265, -3.904, 12.26], [16.057, -8.687, 12.279], [2.833, -6.359, 12.53], [1.014, -1.557, 12.576], [9.913, -5.335, 12.396], [8.111, -0.536, 12.404], [16.351, -4.795, 12.539], [14.621, 0.067, 12.721], [9.94, -7.297, 12.842], [8.196, -2.498, 12.7], [13.73, -5.816, 12.473], [11.898, -0.974, 12.407], [7.278, -8.164, 12.498], [5.503, -3.42, 12.46], [11.416, -2.952, 12.449], [13.128, -7.765, 12.546], [5.598, -7.074, 12.573], [3.863, -2.272, 12.574], [12.268, -5.422, 13.692], [10.462, -0.671, 13.66], [4.831, -4.7, 13.703], [6.567, -9.518, 13.658], [8.124, -7.154, 13.794], [6.374, -2.336, 13.819], [13.083, -1.199, 13.895], [14.997, -6.099, 13.75], [7.855, -5.273, 13.995], [5.912, -0.363, 13.926], [14.238, -2.775, 13.877], [16.125, -7.58, 13.881], [4.213, -6.573, 13.739], [2.45, -1.812, 13.732], [10.776, -4.21, 13.632], [12.504, -9.05, 13.712], [3.704, -8.336, 14.269], [1.905, -3.646, 14.018], [9.052, -3.716, 14.263], [10.783, -8.531, 14.323], [8.172, -10.154, 16.506], [7.297, -15.716, 16.388], [17.77, -12.176, 16.592], [13.336, -8.137, 16.329], [12.414, -13.43, 16.365], [10.829, -9.416, 16.324], [9.952, -14.932, 16.466], [5.625, -11.134, 16.36], [19.533, -17.115, 16.517], [15.147, -13.122, 16.29], [12.446, -16.861, 16.447], [7.789, -12.95, 16.593], [3.748, -9.022, 16.321], [17.619, -14.985, 16.487], [13.374, -10.863, 16.495], [10.2, -12.042, 15.922], [6.286, -8.123, 16.406], [5.304, -13.917, 15.97], [15.945, -10.292, 15.932], [14.953, -15.84, 16.426], [9.532, -13.361, 18.778], [5.147, -9.525, 18.725], [19.076, -15.33, 18.775], [14.777, -11.535, 18.758], [10.329, -7.636, 18.752], [12.119, -12.396, 18.785], [7.718, -8.493, 18.76], [6.919, -14.331, 18.818], [17.241, -10.364, 18.649], [16.445, -16.21, 18.762], [9.973, -10.532, 18.696], [9.026, -16.28, 18.754], [4.778, -12.418, 18.794], [14.956, -8.661, 18.788], [14.191, -14.369, 18.714], [11.646, -15.244, 18.554], [7.308, -11.397, 18.756], [2.918, -7.638, 18.688], [16.82, -13.434, 18.72], [12.44, -9.513, 18.642], [11.519, -10.86, 21.04], [10.721, -16.614, 21.04], [6.359, -12.778, 21.04], [16.679, -8.942, 21.04], [15.882, -14.696, 21.04], [8.939, -11.819, 21.04], [4.576, -7.982, 21.04], [18.462, -13.737, 21.04], [14.099, -9.9, 21.04], [13.301, -15.655, 21.04], [11.12, -13.737, 21.04], [6.758, -9.901, 21.04], [5.96, -15.655, 21.04], [16.28, -11.819, 21.04], [11.918, -7.982, 21.04], [9.338, -8.942, 21.04], [8.54, -14.696, 21.04], [4.178, -10.86, 21.04], [18.063, -16.614, 21.04], [13.7, -12.778, 21.04], [8.345, -10.22, 23.355], [7.547, -15.974, 23.355], [17.868, -12.138, 23.355], [13.505, -8.302, 23.355], [12.707, -14.056, 23.355], [10.925, -9.261, 23.355], [10.127, -15.015, 23.355], [5.765, -11.179, 23.355], [19.65, -16.933, 23.355], [15.287, -13.097, 23.355], [12.308, -16.933, 23.355], [7.946, -13.097, 23.355], [3.584, -9.261, 23.355], [17.469, -15.015, 23.355], [13.106, -11.179, 23.355], [10.526, -12.138, 23.355], [6.164, -8.302, 23.355], [5.366, -14.056, 23.355], [15.686, -10.22, 23.355], [14.888, -15.974, 23.355]]}, "structure_relaxed_by_DFT": {"cell_angstrom": [[3.565, -9.59, 0.0], [14.683, 0.0, 0.0], [0.0, 0.0, 28.855]], "elements": ["O", "O", "O", "O", "O", "O", "O", "O", "Li", "Li", "Li", "Li", "Ta", "Ta", "Ta", "Ta", "O", "O", "O", "O", "O", "O", "O", "O", "O", "O", "O", "O", "Li", "Li", "Li", "Li", "Ta", "Ta", "Ta", "Ta", "O", "O", "O", "O", "O", "O", "O", "O", "O", "O", "O", "O", "Li", "Li", "Li", "Li", "Ta", "Ta", "Ta", "Ta", "O", "O", "O", "O", "O", "O", "O", "O", "O", "O", "O", "O", "Li", "Li", "Li", "Li", "Ta", "Ta", "Ta", "Ta", "O", "O", "O", "O", "O", "O", "O", "O", "O", "O", "O", "O", "Li", "Li", "Li", "Li", "Ta", "Ta", "Ta", "Ta", "O", "O", "O", "O", "O", "O", "O", "O", "O", "O", "O", "O", "Li", "Li", "Li", "Li", "Ta", "Ta", "Ta", "Ta", "O", "O", "O", "O", "Pt", "Pt", "Pt", "Pt", "Pt", "Pt", "Pt", "Pt", "Pt", "Pt", "Pt", "Pt", "Pt", "Pt", "Pt", "Sn", "Sn", "Sn", "Sn", "Sn", "Pt", "Pt", "Pt", "Pt", "Pt", "Pt", "Pt", "Pt", "Pt", "Pt", "Pt", "Pt", "Pt", "Pt", "Pt", "Sn", "Sn", "Sn", "Sn", "Sn", "Pt", "Pt", "Pt", "Pt", "Pt", "Pt", "Pt", "Pt", "Pt", "Pt", "Pt", "Pt", "Pt", "Pt", "Pt", "Sn", "Sn", "Sn", "Sn", "Sn", "Pt", "Pt", "Pt", "Pt", "Pt", "Pt", "Pt", "Pt", "Pt", "Pt", "Pt", "Pt", "Pt", "Pt", "Pt", "Sn", "Sn", "Sn", "Sn", "Sn"], "positions_angstrom": [[2.178, -5.12, 5.5], [0.395, -0.324, 5.5], [10.102, -6.69, 5.5], [8.32, -1.895, 5.5], [11.393, -3.023, 6.428], [13.176, -7.818, 6.428], [5.548, -7.052, 6.429], [3.766, -2.257, 6.429], [11.928, -6.438, 6.149], [10.146, -1.643, 6.149], [5.506, -8.912, 6.149], [3.724, -4.116, 6.149], [9.339, -7.655, 6.781], [7.557, -2.86, 6.781], [15.652, -4.887, 6.781], [13.87, -0.092, 6.781], [7.039, -4.629, 6.499], [8.821, -9.424, 6.499], [14.104, -3.885, 6.499], [15.887, -8.68, 6.499], [8.057, -6.739, 7.792], [6.275, -1.944, 7.792], [13.497, -1.622, 7.793], [15.279, -6.417, 7.793], [3.728, -8.656, 8.012], [1.946, -3.861, 8.012], [8.966, -2.998, 8.012], [10.749, -7.793, 8.012], [15.285, -2.434, 8.211], [17.068, -7.229, 8.211], [8.882, -4.957, 8.21], [7.1, -0.162, 8.21], [12.504, -3.474, 7.727], [14.286, -8.269, 7.727], [6.096, -5.986, 7.727], [4.314, -1.19, 7.727], [12.175, -5.362, 7.999], [10.392, -0.567, 7.999], [4.614, -4.77, 8.0], [6.396, -9.566, 8.0], [11.455, -2.828, 9.244], [13.237, -7.624, 9.244], [5.724, -7.16, 9.244], [3.942, -2.364, 9.244], [7.327, -4.769, 9.415], [9.11, -9.564, 9.415], [14.231, -3.591, 9.415], [16.013, -8.386, 9.415], [7.83, -8.005, 9.463], [6.048, -3.21, 9.463], [14.281, -5.607, 9.463], [12.498, -0.812, 9.463], [5.035, -9.044, 9.463], [3.253, -4.249, 9.463], [11.486, -6.646, 9.463], [9.703, -1.851, 9.463], [2.936, -6.122, 9.662], [1.154, -1.327, 9.662], [10.022, -5.434, 9.662], [8.24, -0.639, 9.662], [3.753, -8.427, 10.798], [1.966, -3.658, 10.792], [9.148, -3.127, 10.792], [10.93, -7.94, 10.784], [12.507, -5.601, 10.764], [10.726, -0.762, 10.763], [4.692, -4.365, 10.834], [6.465, -9.142, 10.808], [11.321, -4.04, 10.726], [13.027, -8.801, 10.763], [5.001, -6.329, 10.805], [3.354, -1.432, 10.799], [8.428, -5.06, 10.89], [6.638, -0.261, 10.899], [14.874, -2.676, 10.882], [16.65, -7.467, 10.871], [8.043, -6.925, 11.085], [6.272, -2.143, 11.089], [13.375, -1.46, 11.112], [15.166, -6.251, 11.086], [7.185, -4.472, 12.254], [8.93, -9.274, 12.223], [14.234, -3.904, 12.242], [16.039, -8.691, 12.256], [2.796, -6.382, 12.553], [0.976, -1.569, 12.579], [9.871, -5.329, 12.401], [8.091, -0.539, 12.399], [16.334, -4.81, 12.522], [14.617, 0.048, 12.693], [9.989, -7.287, 12.79], [8.202, -2.49, 12.692], [13.713, -5.824, 12.466], [11.889, -0.989, 12.385], [7.284, -8.16, 12.511], [5.499, -3.436, 12.474], [11.447, -2.974, 12.446], [13.19, -7.785, 12.518], [5.645, -7.031, 12.595], [3.897, -2.239, 12.577], [12.194, -5.52, 13.646], [10.423, -0.736, 13.602], [4.795, -4.699, 13.684], [6.505, -9.49, 13.653], [8.183, -7.21, 13.846], [6.426, -2.369, 13.813], [13.07, -1.161, 13.876], [14.976, -6.029, 13.765], [7.9, -5.309, 13.893], [6.008, -0.417, 13.844], [14.245, -2.741, 13.81], [16.081, -7.531, 13.797], [4.195, -6.602, 13.743], [2.448, -1.809, 13.701], [10.786, -4.209, 13.642], [12.525, -9.038, 13.706], [3.756, -8.386, 14.191], [1.895, -3.64, 13.972], [9.036, -3.73, 14.225], [10.789, -8.506, 14.231], [8.189, -10.188, 16.454], [7.284, -15.717, 16.314], [17.78, -12.214, 16.516], [13.368, -8.184, 16.216], [12.481, -13.549, 16.313], [10.808, -9.408, 16.254], [9.966, -14.992, 16.386], [5.648, -11.152, 16.298], [19.558, -17.123, 16.417], [15.183, -13.145, 16.182], [12.419, -16.871, 16.24], [7.833, -12.94, 16.467], [3.741, -9.09, 16.226], [17.609, -15.006, 16.359], [13.357, -10.906, 16.396], [10.291, -12.06, 15.909], [6.276, -8.212, 16.329], [5.313, -13.938, 15.91], [15.94, -10.312, 15.888], [14.982, -15.898, 16.323], [9.574, -13.366, 18.647], [5.182, -9.52, 18.617], [19.107, -15.31, 18.637], [14.814, -11.544, 18.627], [10.346, -7.605, 18.572], [12.14, -12.363, 18.674], [7.76, -8.462, 18.658], [6.942, -14.303, 18.708], [17.251, -10.33, 18.518], [16.49, -16.229, 18.666], [9.966, -10.519, 18.585], [9.005, -16.267, 18.641], [4.761, -12.384, 18.699], [14.966, -8.645, 18.675], [14.184, -14.342, 18.589], [11.674, -15.285, 18.467], [7.326, -11.451, 18.69], [2.929, -7.637, 18.598], [16.85, -13.462, 18.653], [12.469, -9.539, 18.558], [11.508, -10.831, 20.925], [10.71, -16.586, 20.925], [6.348, -12.75, 20.925], [16.669, -8.913, 20.925], [15.871, -14.668, 20.925], [8.928, -11.79, 20.925], [4.566, -7.954, 20.925], [18.451, -13.708, 20.925], [14.088, -9.872, 20.925], [13.291, -15.627, 20.925], [11.109, -13.708, 20.925], [6.747, -9.872, 20.925], [5.949, -15.627, 20.925], [16.27, -11.79, 20.925], [11.907, -7.954, 20.925], [9.327, -8.914, 20.925], [8.529, -14.668, 20.925], [4.167, -10.832, 20.925], [18.052, -16.586, 20.925], [13.69, -12.75, 20.925], [8.334, -10.192, 23.24], [7.536, -15.946, 23.24], [17.857, -12.11, 23.24], [13.494, -8.274, 23.24], [12.696, -14.028, 23.24], [10.914, -9.233, 23.24], [10.116, -14.987, 23.24], [5.754, -11.151, 23.24], [19.639, -16.905, 23.24], [15.277, -13.069, 23.24], [12.298, -16.905, 23.24], [7.935, -13.069, 23.24], [3.573, -9.233, 23.24], [17.458, -14.987, 23.24], [13.095, -11.151, 23.24], [10.515, -12.11, 23.24], [6.153, -8.274, 23.24], [5.355, -14.028, 23.24], [15.676, -10.192, 23.24], [14.878, -15.946, 23.24]]}, "run_times": ["search of a film's placings with PET-MAD (200 atoms): 318 s on 16 vCPUs (AMD EPYC).", "r²SCAN+rVV10 relaxation of a slab, 6 runs (80 to 200 atoms): 90 to 4,475 s each on 16 vCPUs (AMD EPYC, Intel Xeon).", "r²SCAN+rVV10 levels of a slab (200 atoms): 295 s on 16 vCPUs (AMD EPYC)."]}